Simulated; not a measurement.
{"material": "amorphous SiO₂/largely crystalline HfO₂ with an oxide layer of Mo, at 10.9×10¹⁴ cations/cm²", "family": "thinner and thicker dipole layers between amorphous silica and largely crystalline hafnia", "design": {"dopant": "Mo", "codopant": null, "share": 50, "cations": 12}, "added_cations_1e14_per_cm2": {"Mo": 10.88}, "method": "Learned potentials made this structure. NEP89 quenched the two films, and PET-MAD relaxed them, and then, with every mass set to 25 u, melted the middle of the stack at 5000 K, held it at 3200 K for 4.5 ps, cooled it to 1400 K in 9 ps and then to 100 K, and relaxed it. r²SCAN at 500 eV (PAW, Γ point, dipole correction) then relaxed it for up to 12 steps, towards 0.12 eV/Å. Atoms tagged 0 stayed where the potentials put them, and those tagged 2 moved as one body. The undoped stacks' and crystalline oxides' values were calculated beforehand in the DFT code, with the same PAW files. A threshold shift is the vacuum step of a blank, which is the same stack with a layer of HfO₂, less this stack's. The blank's layer has as many cations as this one. What HSE06 adds to the blank is taken from a blank with eight. No cell was tested for whether bonds still join the silica to the hafnia.", "check_against_measurements": "At this dose the method failed its check. With La, Al and Y, mean shifts from the blank were 0.37 V off, where predicting no shift gives 0.29, though the three came out in the measured order. From the stack with no layer, which wasn't the check's zero, they were 0.20 V off. The measured values were interpolated or scaled from other doses, and the other elements and quantities are unchecked at this one. No measured shift was compared for Mo.", "limits": "There is no silicon channel, gate metal or fixed charge, and the layer was put at the interface by hand. The potentials have no explicit long-range electrostatics. PET-MAD's energies favour large dipoles more than r²SCAN's do, so it probably exaggerates differences between layers. The slab's free faces can set its gap. The melt's height is fixed by an assumed volume for each oxide, which the added thickness mostly repeats.", "note": "This is one small glass. Its step scatters from glass to glass by 0.6 to 1.2 V, depending on the layer, so only the mean of many is a prediction. A state's shares are as the DFT code divides it among the atoms, and another division would give other shares.", "zero_of_the_shifts": "The blank only adds HfO₂ to HfO₂, which should shift nothing, yet its vacuum step lies 0.41 ± 0.05 V from that of the stack with no layer, for an unknown cause. So the zero of these shifts is unsure by about that much, and those from the blank were mostly more negative than the measured ones.", "threshold_shift_of_all_cells_V": {"mean": -0.455, "standard_error": 0.092, "cells": 126, "mean_from_the_stack_with_no_layer": -0.041}, "r2SCAN": {"vacuum_step_hafnia_less_silica_eV": -1.329, "slab_gap_eV": 2.1, "highest_filled_state_shares": {"Si": 0.0, "O": 0.96, "Hf": 0.04, "Mo": 0.0}, "lowest_empty_state_shares": {"Si": 0.0, "O": 0.36, "Hf": 0.01, "Mo": 0.63}, "threshold_shift_V": -0.432, "largest_force_left_eV_per_angstrom": 0.25, "dopants": {"Mo": {"effective_coordination_number": 3.95, "oxygen_bond_angstrom": 1.802, "share_of_its_oxygens_on_Si": 0.05, "share_of_its_oxygens_on_Hf": 0.4}}, "Si_O_Si_bridges": 47, "oxygens_on_one_Si": 2, "O_O_bonds": 0}, "structure_from_the_learned_potentials": {"cell_angstrom": [10.5, 10.5, 33.0], "elements": "Si O O Si O O O O O O O O O O Si O O O O Si O Si O Si O O O Si O O Si O Si Si O O O O O Si O O Si Si Si Si Si O O O O O O Si Si O O O Si Si Si Si O O O O O O Si Si O O O O Hf O O Hf Hf O O Hf O O O O O Hf Hf O O Hf Hf O O Hf O O O O O Hf O O O Hf Hf Hf O O Hf O O O Hf O O O O O O O O Hf O Hf Hf Hf Hf O O O O O O O O Hf Hf Hf Hf O O O O O O Mo Mo O Mo O O O O O O O O Mo O O O O Mo Mo O O O Mo O Mo Mo O Mo O O O O O O O O Mo O O O Mo O O O O", "tags": "100111110011010010000000101011011001100100010100000110010011110011111001221221222221111112221121211121212221121212221122112211212111221212221111111111111111111111111111111111111111111111111111", "positions_angstrom": [[5.376, 5.224, 9.921], [6.033, 1.217, 6.334], [3.886, 8.082, 8.649], [2.948, 5.443, 11.622], [1.231, 1.134, 11.946], [10.394, 6.676, 11.666], [10.262, 0.322, 9.874], [6.588, 4.233, 10.41], [4.447, 2.524, 8.06], [1.002, 2.716, 5.297], [3.398, 2.452, 12.715], [7.67, 2.057, 11.24], [8.086, 0.843, 8.019], [1.208, 7.917, 9.586], [3.244, 1.565, 8.59], [6.092, 9.52, 7.866], [1.527, 4.63, 11.85], [9.304, 9.105, 8.068], [6.905, 5.936, 6.062], [1.547, 9.244, 5.9], [5.449, 5.414, 8.312], [9.769, 4.477, 8.529], [0.288, 3.91, 7.429], [2.596, 6.413, 6.023], [6.426, 0.025, 12.366], [10.462, 9.365, 5.621], [7.882, 10.053, 10.242], [6.982, 0.121, 7.036], [4.095, 5.655, 12.772], [3.816, 4.839, 10.351], [2.14, 1.703, 5.911], [3.767, 7.82, 18.281], [5.309, 6.71, 12.389], [4.805, 9.402, 8.837], [7.857, 9.764, 5.967], [8.813, 3.369, 9.239], [2.484, 7.015, 11.509], [8.753, 5.523, 7.839], [1.642, 5.239, 5.425], [2.81, 1.359, 11.672], [5.622, 3.816, 6.161], [9.032, 7.354, 6.004], [8.516, 5.862, 6.275], [7.77, 0.479, 11.581], [4.952, 2.414, 6.509], [0.093, 0.088, 11.482], [9.152, 8.893, 6.433], [4.192, 6.049, 6.004], [2.104, 0.169, 5.359], [2.278, 7.878, 5.318], [9.487, 4.816, 5.414], [2.926, 1.861, 10.134], [0.724, 9.132, 11.812], [5.515, 5.344, 6.676], [2.284, 7.912, 8.401], [5.305, 9.428, 10.336], [2.138, 6.531, 7.578], [2.01, 1.713, 7.548], [8.928, 10.352, 9.037], [1.058, 7.703, 11.171], [0.034, 5.1, 11.281], [8.027, 3.511, 10.659], [3.814, 0.082, 8.427], [1.738, 9.137, 7.504], [0.206, 5.097, 9.672], [9.21, 0.27, 12.326], [5.642, 6.577, 10.798], [3.69, 0.017, 11.964], [5.092, 9.691, 11.9], [0.465, 4.179, 5.839], [3.65, 2.209, 5.562], [4.998, 8.281, 12.686], [7.26, 10.083, 27.637], [2.012, 3.072, 27.654], [10.116, 6.602, 22.584], [2.012, 10.077, 27.642], [4.455, 6.569, 27.703], [2.362, 8.487, 23.57], [5.884, 3.072, 26.163], [9.699, 3.076, 27.7], [7.259, 3.079, 27.63], [0.639, 10.077, 26.17], [9.701, 6.579, 27.694], [3.562, 8.442, 21.767], [3.476, 0.058, 16.984], [6.171, 3.081, 24.039], [3.41, 2.929, 23.584], [4.981, 3.079, 22.288], [4.923, 6.622, 22.322], [2.012, 6.579, 27.653], [4.455, 3.067, 27.698], [0.641, 3.078, 26.179], [2.31, 4.782, 23.583], [8.633, 6.598, 23.955], [10.024, 4.827, 25.885], [1.925, 8.409, 20.264], [2.048, 8.325, 25.691], [0.926, 9.988, 24.031], [0.889, 6.46, 24.098], [0.935, 4.968, 21.917], [7.296, 8.326, 25.686], [4.97, 10.081, 22.206], [10.023, 8.328, 25.879], [3.392, 6.632, 23.688], [2.051, 4.829, 25.698], [8.554, 8.327, 27.268], [3.304, 1.32, 27.276], [7.568, 1.239, 23.576], [5.162, 3.746, 20.206], [7.298, 4.835, 25.682], [1.936, 1.324, 23.418], [4.455, 10.069, 27.701], [10.441, 9.44, 20.31], [9.701, 10.077, 27.694], [8.551, 1.327, 27.265], [7.295, 1.328, 25.679], [10.376, 1.422, 22.755], [6.12, 6.58, 24.055], [10.023, 1.33, 25.881], [4.768, 1.32, 25.879], [1.523, 0.156, 21.634], [1.568, 2.757, 21.36], [4.773, 4.823, 25.888], [3.304, 8.319, 27.276], [3.592, 4.803, 21.895], [2.373, 4.545, 20.222], [8.551, 4.827, 27.268], [7.561, 8.366, 23.633], [5.886, 10.073, 26.168], [0.912, 3.24, 24.008], [8.624, 3.01, 23.431], [6.098, 4.869, 22.238], [2.048, 1.332, 25.691], [4.772, 8.321, 25.885], [0.667, 7.736, 18.594], [7.261, 6.578, 27.647], [8.694, 10.087, 23.762], [0.642, 6.578, 26.176], [5.89, 6.573, 26.173], [3.307, 4.82, 27.281], [7.523, 4.832, 23.615], [3.449, 10.261, 23.583], [7.721, 4.714, 15.488], [8.845, 3.238, 17.898], [4.757, 0.361, 14.556], [0.814, 4.712, 18.781], [2.311, 6.497, 20.163], [7.13, 2.081, 17.7], [0.666, 6.19, 17.735], [9.774, 6.081, 16.821], [6.013, 8.247, 19.113], [9.049, 8.298, 22.14], [7.637, 8.179, 19.503], [6.569, 6.21, 13.271], [9.156, 4.28, 11.624], [3.768, 1.33, 21.384], [4.28, 8.291, 15.752], [5.93, 3.053, 13.959], [3.734, 2.93, 15.564], [4.494, 2.208, 14.249], [6.116, 8.326, 22.235], [6.131, 1.344, 22.137], [2.907, 2.67, 19.2], [3.709, 5.106, 18.365], [6.057, 4.972, 19.235], [4.793, 9.892, 16.208], [6.153, 1.202, 16.524], [5.377, 6.624, 20.243], [6.268, 3.726, 17.77], [9.963, 10.074, 21.886], [0.608, 1.394, 19.136], [10.152, 3.279, 22.117], [6.681, 5.992, 15.136], [2.697, 10.188, 19.377], [2.35, 1.262, 20.108], [9.031, 4.942, 22.154], [5.92, 6.466, 17.911], [4.902, 5.718, 15.754], [7.631, 5.009, 19.784], [6.013, 9.245, 17.515], [0.583, 2.257, 16.389], [7.396, 7.423, 15.669], [6.145, 10.095, 24.013], [10.09, 1.946, 17.714], [1.061, 8.028, 22.07], [9.477, 2.862, 20.657], [5.322, 9.517, 20.137], [3.918, 6.429, 17.208], [6.771, 1.441, 19.2], [2.14, 6.295, 16.571], [8.585, 0.446, 21.361], [8.764, 0.807, 17.287]]}, "structure_after_r2SCAN": {"cell_angstrom": [10.5, 10.5, 33.0], "elements": "Si O O Si O O O O O O O O O O Si O O O O Si O Si O Si O O O Si O O Si O Si Si O O O O O Si O O Si Si Si Si Si O O O O O O Si Si O O O Si Si Si Si O O O O O O Si Si O O O O Hf O O Hf Hf O O Hf O O O O O Hf Hf O O Hf Hf O O Hf O O O O O Hf O O O Hf Hf Hf O O Hf O O O Hf O O O O O O O O Hf O Hf Hf Hf Hf O O O O O O O O Hf Hf Hf Hf O O O O O O Mo Mo O Mo O O O O O O O O Mo O O O O Mo Mo O O O Mo O Mo Mo O Mo O O O O O O O O Mo O O O Mo O O O O", "tags": "100111110011010010000000101011011001100100010100000110010011110011111001221221222221111112221121211121212221121212221122112211212111221212221111111111111111111111111111111111111111111111111111", "positions_angstrom": [[5.402, 5.253, 9.934], [6.033, 1.217, 6.334], [3.886, 8.082, 8.649], [2.955, 5.479, 11.63], [1.272, 1.173, 11.964], [10.395, 6.699, 11.66], [10.274, 0.35, 9.873], [6.604, 4.245, 10.4], [4.447, 2.524, 8.06], [1.002, 2.716, 5.297], [3.436, 2.6, 12.672], [7.668, 2.061, 11.231], [8.086, 0.843, 8.019], [1.218, 7.922, 9.593], [3.244, 1.565, 8.59], [6.092, 9.52, 7.866], [1.537, 4.66, 11.842], [9.304, 9.105, 8.068], [6.905, 5.936, 6.062], [1.547, 9.244, 5.9], [5.449, 5.414, 8.312], [9.769, 4.477, 8.529], [0.288, 3.91, 7.429], [2.596, 6.413, 6.023], [6.468, 0.018, 12.391], [10.462, 9.365, 5.621], [7.907, 10.055, 10.254], [6.982, 0.121, 7.036], [4.102, 5.687, 12.791], [3.839, 4.892, 10.364], [2.14, 1.703, 5.911], [3.943, 8.788, 18.734], [5.3, 6.771, 12.436], [4.805, 9.402, 8.837], [7.857, 9.764, 5.967], [8.827, 3.363, 9.243], [2.488, 7.046, 11.534], [8.753, 5.523, 7.839], [1.642, 5.239, 5.425], [2.848, 1.438, 11.697], [5.622, 3.816, 6.161], [9.032, 7.354, 6.004], [8.516, 5.862, 6.275], [7.8, 0.491, 11.588], [4.952, 2.414, 6.509], [0.129, 0.131, 11.481], [9.152, 8.893, 6.433], [4.192, 6.049, 6.004], [2.104, 0.169, 5.359], [2.278, 7.878, 5.318], [9.487, 4.816, 5.414], [2.946, 1.867, 10.139], [0.746, 9.167, 11.8], [5.515, 5.344, 6.676], [2.284, 7.912, 8.401], [5.279, 9.478, 10.347], [2.138, 6.531, 7.578], [2.01, 1.713, 7.548], [8.94, 10.36, 9.036], [1.062, 7.726, 11.177], [0.039, 5.121, 11.276], [8.037, 3.517, 10.66], [3.814, 0.082, 8.427], [1.738, 9.137, 7.504], [0.201, 5.114, 9.668], [9.247, 0.315, 12.327], [5.698, 6.581, 10.861], [3.76, 0.138, 12.072], [5.104, 9.744, 11.912], [0.465, 4.179, 5.839], [3.65, 2.209, 5.562], [4.927, 8.338, 12.686], [7.464, 11.145, 28.18], [2.217, 4.134, 28.197], [10.329, 7.662, 23.114], [2.217, 11.138, 28.185], [4.66, 7.631, 28.246], [2.563, 9.544, 24.106], [6.089, 4.134, 26.706], [9.904, 4.138, 28.243], [7.464, 4.141, 28.173], [0.844, 11.139, 26.713], [9.906, 7.641, 28.237], [3.811, 9.491, 22.3], [3.746, 1.079, 17.354], [6.353, 4.159, 24.573], [3.598, 3.926, 24.094], [5.15, 4.144, 22.822], [5.115, 7.667, 22.848], [2.216, 7.641, 28.196], [4.66, 4.128, 28.241], [0.846, 4.14, 26.722], [2.484, 5.847, 24.136], [8.831, 7.689, 24.47], [10.229, 5.888, 26.428], [2.202, 9.357, 20.79], [2.253, 9.386, 26.234], [1.148, 11.058, 24.604], [1.083, 7.516, 24.649], [1.127, 5.994, 22.5], [7.501, 9.388, 26.228], [5.193, 11.132, 22.727], [10.227, 9.39, 26.422], [3.6, 7.715, 24.239], [2.256, 5.891, 26.24], [8.759, 9.389, 27.81], [3.508, 2.381, 27.819], [7.704, 2.377, 24.16], [5.006, 4.929, 20.674], [7.502, 5.896, 26.224], [2.094, 2.351, 23.956], [4.66, 11.131, 28.244], [10.76, 10.313, 20.777], [9.906, 11.139, 28.236], [8.756, 2.389, 27.808], [7.5, 2.389, 26.222], [10.563, 2.505, 23.138], [6.322, 7.617, 24.569], [10.228, 2.392, 26.424], [4.973, 2.382, 26.422], [1.717, 1.17, 22.157], [1.833, 3.825, 21.82], [4.978, 5.885, 26.431], [3.508, 9.381, 27.819], [3.794, 5.866, 22.533], [2.79, 5.519, 20.694], [8.756, 5.888, 27.811], [7.792, 9.466, 24.141], [6.09, 11.134, 26.711], [1.108, 4.264, 24.537], [8.832, 4.071, 23.916], [6.307, 5.901, 22.725], [2.252, 2.393, 26.234], [4.976, 9.382, 26.428], [0.952, 8.614, 19.114], [7.466, 7.64, 28.19], [8.862, 11.262, 24.031], [0.847, 7.639, 26.719], [6.095, 7.635, 26.716], [3.512, 5.882, 27.824], [7.717, 5.916, 24.126], [3.658, 11.335, 24.066], [7.729, 5.426, 15.871], [8.886, 4.1, 18.439], [5.075, 1.064, 14.866], [1.129, 5.69, 19.308], [2.674, 7.46, 20.72], [7.204, 2.962, 18.227], [0.87, 7.105, 18.222], [9.888, 6.981, 17.451], [6.189, 9.221, 19.619], [9.294, 9.373, 22.642], [7.826, 9.149, 19.945], [6.507, 6.438, 13.461], [9.167, 4.291, 11.62], [4.023, 2.363, 21.836], [4.424, 9.198, 16.243], [6.138, 3.431, 13.577], [4.068, 3.734, 15.309], [4.692, 2.736, 14.108], [6.35, 9.38, 22.766], [6.357, 2.414, 22.655], [3.064, 3.579, 19.571], [3.853, 6.111, 18.708], [6.113, 5.967, 19.582], [5.031, 10.811, 16.623], [6.376, 2.111, 16.929], [5.571, 7.681, 20.725], [6.316, 4.648, 18.258], [10.151, 11.15, 22.217], [0.744, 2.34, 19.769], [10.383, 4.354, 22.606], [6.721, 6.654, 15.316], [2.901, 11.169, 19.889], [2.593, 2.258, 20.616], [9.223, 6.013, 22.669], [6.082, 7.443, 18.349], [5.032, 6.646, 16.158], [7.642, 5.904, 20.237], [6.194, 10.182, 17.959], [0.568, 2.912, 17.012], [7.476, 8.13, 15.612], [6.352, 11.158, 24.559], [10.142, 2.781, 18.404], [1.349, 8.977, 22.595], [9.738, 4.033, 21.106], [5.553, 10.515, 20.631], [4.054, 7.466, 17.571], [6.609, 2.403, 19.684], [2.286, 7.291, 16.971], [8.917, 1.473, 21.429], [8.792, 1.618, 18.138]]}, "run_times": ["melt and quench of 2 cells with the learned potential PET-MAD, 64 runs (192 atoms): 2,609 to 7,186 s each on 4 vCPUs (AMD EPYC, Intel Xeon).", "r²SCAN relaxation, 127 runs (192 atoms): 134 to 1,825 s each on 16 vCPUs (AMD EPYC, Intel Xeon).", "HSE06 single point, 4 runs (192 atoms): 673 to 874 s each on 16 vCPUs (AMD EPYC)."]}